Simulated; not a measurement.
{"formula": "TlCl", "space_group": "Pm-3m", "property": "relaxed structure and ground state", "method": {"name": "PBEsol", "program": "VASP 6.6.1", "in_general": "The crystal is relaxed with density functional theory in VASP, a plane-wave PAW code, using PBEsol, a GGA functional, with spin. DFT starts from a learned potential's guess (PET-MAD or PET-OMat) where that lies near the starting structure, and from the starting structure too where the guess goes far. A few collinear magnetic orders are tried wherever a moment survives, and the relaxation keeps the starting symmetry unless such an order lowers it. All this is at 0 K, for perfectly ordered crystals, without zero-point energy, spin–orbit coupling, a Hubbard U or long-range dispersion forces. VASP gives the energies, forces and stresses, and our own optimiser moves the atoms and the cell, with the stress corrected for the finite cutoff.", "caveats": ["Spin–orbit coupling, which is left out, may narrow this gap. In our tests on 202 insulators with thallium, pooled over methods from PBE and r²SCAN to hybrids and G₀W₀, it took 0.15 eV off the gap in the median, and up to 1.0."]}, "values": {"volume_Å3_per_atom": 26.78, "density_g_per_cm3": 7.44, "formation_energy_eV_per_atom": -0.963, "band_gap_eV": 1.8, "least_direct_gap_eV": 1.8, "magnetic_order": "none"}, "structure": {"cell": {"a": 3.77}, "sites": [["Tl", "1a", 0, 0, 0], ["Cl", "1b", 0.5, 0.5, 0.5]], "relaxed_in": "PBEsol", "starting_structure": "a measured one from the Crystallography Open Database", "before_relaxation": {"space_group": "Pm-3m", "cell": {"a": 3.834}, "sites": [["Tl", "1a", 0, 0, 0], ["Cl", "1b", 0.5, 0.5, 0.5]]}}, "measured": ["Measured at an unlisted temperature: a = 3.834 Å (Wyckoff, Crystal Structures, volume 1, 1963; COD 9008794). That cell is probably in the old kX units, and so may be 0.2% too short. The relaxed volume is 4.9% smaller."], "notes_on_the_results": {"notes": ["Relaxed TlCl: space group Pm-3m, 2 atoms in the primitive cell, 26.78 Å³ per atom, 7.44 g/cm³", "Neighbours: Tl has 8 Cl at 3.26 Å and 6 Tl at 3.77 Å [TlCl₈ cube]. Cl has 8 Tl at 3.26 Å.", "Formation energy: −0.963 eV per atom, from hcp Tl (space group P6_3/mmc) and Cl₂ molecules.", "Magnetism: no moments survive from a start with parallel spins.", "Band gap (PBEsol): 1.80 eV, direct, at X. Spin–orbit coupling, which is left out, may narrow this gap. In our tests on 202 insulators with thallium, pooled over methods from PBE and r²SCAN to hybrids and G₀W₀, it took 0.15 eV off the gap in the median, and up to 1.0."]}, "run_times": {"this_calculation": ["The learned potential PET-MAD, first guess at the structure, which DFT may not use (2 atoms): 14 s on 4 vCPUs (AMD EPYC).", "VASP, PBEsol single point (2 atoms, 5×5×5 k-mesh, spin-polarised, light settings): 21 s on 16 vCPUs (AMD EPYC).", "The learned potential PET-OMat, finite-difference Hessian to precondition DFT's relaxation, 2 runs (2 atoms): 11 s each on 4 vCPUs (AMD EPYC).", "VASP, PBEsol relaxation, 2 runs (2 atoms): 18 s (5×5×5 k-mesh, 4 steps) and 21 s (500 k-points, 3 steps) on 16 vCPUs.", "VASP, PBEsol single point with band energies (2 atoms, 256 k-points, bands at 89 k-points): 14 s on 16 vCPUs (AMD EPYC).", "Together these used 22 vCPU-minutes."]}}